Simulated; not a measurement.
{"formula": "ScMgPt2Ga4", "space_group": "Amm2", "property": "plasma frequency and Fermi velocity", "method": {"name": "r²SCAN", "program": "The DFT code and BoltzTraP2 26.3.1", "known_error": "In our tests on 28 metals, its plasma frequencies missed the measured ones by 13% in the median and were mostly too high, most of all in the magnets Fe and FeSn, at 1.7 and 2.6 times the measured."}, "notes": ["BoltzTraP2 interpolated the bands from 642 irreducible k-points. The sums over the Fermi surface are at 300 K, without spin–orbit coupling. The plasma frequency is Drude's, unscreened. All electrons are taken to have one mean free path λ, which isn't calculated. Correlations that make electrons heavier are left out."], "structure": {"cell": {"a": 6.84, "b": 4.135, "c": 9.582}, "sites": [["Sc", "2a", 0, 0, 0], ["Mg", "2b", 0.5, 0, 0.1566], ["Pt", "2a", 0, 0, 0.2863], ["Pt", "2b", 0.5, 0, 0.8711], ["Ga", "4c", 0.2012, 0, 0.71], ["Ga", "4c", 0.2997, 0, 0.445]], "relaxed_in": "r²SCAN", "starting_structure": "a calculated one from the Open Quantum Materials Database"}, "values": {"plasma_frequency_eV": 4.85, "rms_fermi_velocity_1e5_m_per_s": 6.82, "resistivity_times_mean_free_path_1e-16_ohm_m2": 15.1, "lowest_plasma_frequency_eV": 4.39, "highest_plasma_frequency_eV": 5.61, "resistivity_times_mean_free_path_along_best_axis_1e-16_ohm_m2": 11.3, "resistivity_times_mean_free_path_along_worst_axis_1e-16_ohm_m2": 18.4}, "ground_state": {"method": "r²SCAN", "program": "dft", "energy_above_hull_meV_per_atom": 12, "magnetic_order": "none"}, "notes_on_the_results": {"notes": ["The plasma frequency is 5.61 eV along b, 4.45 along a and 4.39 along c, with a root mean square of 4.85. On their own k-mesh, these sums have 0.33 states per eV and atom at the Fermi level.", "The resistivity times λ is 11.3 × 10⁻¹⁶ Ω m² along b, 17.7 along c and 18.4 along a, with a harmonic mean of 15.1."]}, "run_times": {"this_property": ["r²SCAN single point with band energies (8 atoms, 320 k-points, bands at 108 k-points): 23 s on 4 vCPUs (AMD EPYC).", "r²SCAN single point with band energies, 4 runs (8 atoms, 320 k-points): from 14 s (bands at 264 k-points) to 19 s (bands at 320 k-points) on 16 vCPUs (AMD EPYC), summing to 69 s.", "BoltzTraP2, band interpolation and Boltzmann transport, 3 runs (8 atoms): from 6 s (4 bands, 108 irreducible k-points) to 8 s (5 bands, 642 irreducible k-points) on 4 vCPUs (AMD EPYC), summing to 22 s.", "Together these used 21 vCPU-minutes."]}}